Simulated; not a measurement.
{"formula": "Zr5TiIn6", "space_group": "Immm", "property": "magnetic moments under pressure", "method": {"name": "r²SCAN, from cells of slightly less and more volume with the shape and atoms relaxed, at 0 K", "program": "dft", "known_error": "In our tests of r²SCAN on three strongly magnetic metals, the net moment's fall with pressure was within 12% of the measured one in two of them, but three times too small in YFe₂, and in 29 crystals whose d ln m/d ln V was 1 or more, another meta-GGA found no magnetic order in half, and typically differed by a factor of two in the rest."}, "notes": ["The remaining notes are on the crystal's structure and ground state.", "r²SCAN can give a metal moments that are too large, or that the real one lacks, and can choose the wrong order."], "values": {"log_moment_slope_with_log_volume": 3.11, "hydrostatic_bulk_modulus_GPa": 97.5}, "structure": {"cell": {"a": 4.398, "b": 8.885, "c": 13.221}, "sites": [["Zr", "2a", 0, 0, 0], ["Zr", "4i", 0, 0, 0.3375], ["Zr", "4j", 0.5, 0, 0.1666], ["Ti", "2d", 0.5, 0, 0.5], ["In", "4h", 0, 0.2476, 0.5], ["In", "8l", 0, 0.2512, 0.1654]], "relaxed_in": "r²SCAN", "starting_structure": "a calculated one from the Alexandria database"}, "ground_state": {"method": "r²SCAN", "program": "dft", "energy_above_hull_meV_per_atom": 8, "magnetic_order": "antiferromagnetic"}, "notes_on_the_results": {"notes": ["With 2% less and more volume (steps of 0.02 in ln V), and the shape and atoms relaxed, in the same magnetic order, the pressure changes by +2.04 and −1.86 GPa, which is a bulk modulus of 97.5 GPa. Each 1% of volume changes a by 0.34%, b by 0.33% and c by 0.33%.", "The integral of the spin density's size, which is 0.18 μB per atom, changes by −6.19% when squeezed and by +6.24% when stretched, so d ln m/d ln V is 3.11."]}, "run_times": {"this_property": ["r²SCAN relaxation in a fixed cell, 6 runs (24 atoms, 192 k-points, spin-polarised): from 81 s (1 step) to 2.2 min (3 steps) on 16 vCPUs (Intel Xeon), summing to 10 min."]}}